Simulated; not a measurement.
{"formula": "Na2ScCrF8", "space_group": "Cmmm", "property": "effective masses", "method": {"name": "r²SCAN+U without spin–orbit coupling or phonons, as the bare bands' conductivity masses, averaged over each edge's carriers at 300 K", "program": "The DFT code and BoltzTraP2 26.3.1"}, "notes": ["A carrier's mass is the harmonic mean over directions.", "The distance to the next band is the least at one k-point, among the states within 0.1 eV of the edge.", "A density-of-states mass is that of one band with both spins which would hold as many carriers.", "The moments are held in their order, which a real crystal may have lost at 300 K. Another order, even of nearly the same energy, can halve or double a heavy mass.", "Values are capped at 50 mₑ. A heavier mass is only rough, and the interpolation's noise can make it far too light.", "These masses can depend strongly on the U, and with the same U two codes differed by a quarter in one of our tests. Real carriers in such a crystal may hop as small polarons, which are left out.", "Coordinates of k are in the reciprocal axes of the conventional cell.", "The remaining notes are on the crystal's structure and ground state.", "In our tests on five chlorides and bromides, the gap in r²SCAN with a U was up to 1.5 eV too narrow. We have tested no fluoride, whose gap may be several eV too narrow.", "r²SCAN+U can choose the wrong magnetic order, or give one to a crystal that really has none."], "caution": "Some of these results are doubtful; see the notes after them.", "values": {"electron_mass_mₑ": 29, "electron_masses_by_direction_mₑ": {"along c": 11, "along b": "over 50", "along a": "over 50"}, "electron_density_of_states_mass_mₑ": 16, "effective_density_of_conduction_states_at_300_K_per_cm3": 1.6e+21, "conduction_bottom_at": "near k = (0, 0.5, 0.5)", "distance_to_the_next_conduction_band_of_its_spin_eV": 0.33, "distance_to_the_conduction_bottom_of_the_other_spin_eV": 0.79, "hole_mass_mₑ": "over 50", "hole_masses_by_direction_mₑ": {"along a": 33, "along b": "over 50", "along c": "over 50"}, "hole_density_of_states_mass_mₑ": 17, "effective_density_of_valence_states_at_300_K_per_cm3": 1.8e+21, "valence_top_at": "zone-boundary point k = (0, 1, 0.5)", "distance_to_the_next_valence_band_of_its_spin_eV": 0.01, "distance_to_the_valence_top_of_the_other_spin_eV": 2.01}, "structure": {"cell": {"a": 6.931, "b": 7.161, "c": 6.332}, "sites": [["Na", "4k", 0, 0, 0.2572], ["Sc", "2b", 0.5, 0, 0], ["Cr", "2c", 0.5, 0, 0.5], ["F", "4g", 0.2179, 0, 0], ["F", "4h", 0.23, 0, 0.5], ["F", "8n", 0, 0.3247, 0.2624]], "relaxed_in": "r²SCAN+U (U = 1 eV on Cr)", "starting_structure": "a calculated one from the Alexandria database"}, "ground_state": {"method": "r²SCAN+U", "program": "dft", "energy_above_hull_meV_per_atom": 41, "magnetic_order": "ferromagnetic", "kind_of_order_is_decided_in_this_method": false}, "notes_on_the_results": {"notes": ["Electrons, whose edge lies at a point near k = (0, 0.5, 0.5): 10.9 mₑ along c, 80 along b and 1800 along a, with a harmonic mean of 28.5. Their density-of-states mass, that of one band with both spins which would hold as many carriers as all their valleys do, is 15.7 mₑ. At the edge's own wavevector, the next band of its spin lies 0.73 eV higher. Among the states within 0.1 eV of the edge, that vertical distance falls to about 0.33 eV. The other spin's edge lies about 0.79 eV higher.", "Holes, whose edge lies at the zone-boundary point k = (0, 1, 0.5): 33.0 mₑ along a, 74 along b and 820 along c, with a harmonic mean of 67. Their density-of-states mass, that of one band with both spins which would hold as many carriers as all their valleys do, is 17.4 mₑ. At the edge's own wavevector, the next band of its spin lies 0.16 eV lower. Among the states within 0.1 eV of the edge, that vertical distance falls to about 0.01 eV. The other spin's edge lies about 2.01 eV lower.", "The remaining notes are on the crystal's structure and ground state.", "The magnetic order is undecided, since the lowest states are too close to rank with confidence."], "on_the_method": {"known_error": "We have no test on magnets or on bands as narrow as its electrons' and holes', whose masses depend strongly on the functional and the U, and whose real carriers often hop as small polarons."}}, "run_times": {"this_property": ["r²SCAN+U single point with band energies, 4 runs (12 atoms, 256 k-points, spin-polarised): from 8 s (bands at 75 k-points) to 26 s (bands at 320 k-points) on 16 vCPUs (Intel Xeon), summing to 66 s.", "r²SCAN+U single point with band energies (12 atoms, 256 k-points, bands at 1 k-point, spin-polarised): 17 s on 4 vCPUs (Intel Xeon).", "BoltzTraP2, band interpolation and Boltzmann transport (12 atoms, 4 bands, 116 irreducible k-points): 3 s on 4 vCPUs (AMD EPYC).", "Together these used 19 vCPU-minutes."]}}